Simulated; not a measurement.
{"formula": "SrFe(PO4)F2", "space_group": "P2_1/c", "property": "orbital make-up of the electronic states", "method": {"name": "r²SCAN+U (U = 2.5 eV on Fe), with Löwdin's projections of the states", "program": "our DFT code", "known_error": "In our tests on eleven compounds of Cr to Ni, VASP's U, which acts on other orbitals than our DFT code's, gave the d states 1 to 9 points more of the valence edge, in one made the lowest empty state another band's, and moved the d states' centre up by up to 0.4 eV and the anion's p down by up to 0.6 in the five where those were compared, while another choice of orbitals often changes a share by 10 to 60% of itself."}, "notes": ["Our DFT code projects the states on free atoms' orbitals, made orthogonal by Löwdin's method, and our own script averages over energy, so counts and shares are approximate.", "A shell's centre is the mean energy of the middle 80% of its filled states, over all its element's atoms, and its marks are the means around their 10% and 90% points. Its count includes its share of the bonds, so a formally empty shell has one too.", "What a shell has below the lowest energy that is counted, as in the 2s bands of N, O and F, is left out, so its count can be short.", "Energies are from the valence-band top, and states are counted down to −12 eV. A shell may have gaps between its marks, so its centre is a mean and needn't be a level. Weight in a distant band can pull a mark far out, and the centre too.", "The U lowers the filled states of the shell that it acts on and raises the empty ones, so these figures depend on its size.", "The shares of the highest filled and the lowest empty state are means over any states that are degenerate with them. Those within 0.3 eV can differ, since a flatter band nearby can outweigh that state.", "The rest of the states lies in shells that aren't named, such as most elements' outer s, or in no orbital, as between the atoms. Most metals' empty p shells aren't projected on, so their neighbours' counts and shares take in part of that weight.", "The empty d shell of Sr is projected on for the shares, and not for the counts.", "The d shell of Sr is wide enough to take in part of the neighbours' states, so its weight in the filled states can be too high.", "The remaining notes are on the crystal's structure and ground state.", "In our tests on oxides, the gap in r²SCAN with a U missed measured ones by 0.5 eV on average, and was about as often too wide as too narrow.", "r²SCAN+U can choose the wrong magnetic order, or give one to a crystal that really has none."], "structure": {"cell": {"a": 5.212, "b": 12.235, "c": 7.761, "beta": 117.8}, "sites": [["Sr", "4e", 0.1458, 0.2056, 0.6877], ["Fe", "2a", 0, 0, 0], ["Fe", "2d", 0.5, 0, 0.5], ["P", "4e", 0.3691, 0.6153, 0.3044], ["O", "4e", 0.2213, 0.6026, 0.4345], ["O", "4e", 0.2638, 0.7195, 0.1869], ["O", "4e", 0.2964, 0.1224, 0.0566], ["O", "4e", 0.3146, 0.5144, 0.1715], ["F", "4e", 0.1621, 0.5585, 0.7714], ["F", "4e", 0.3304, 0.1454, 0.4473]], "relaxed_in": "r²SCAN+U (U = 2.5 eV on Fe)", "starting_structure": "a measured one from the Crystallography Open Database"}, "values": {"filled_shells": {"Fe 3d": {"electrons_per_atom": 5.6, "centre_eV": -6.1, "lower_mark_eV": -7.7, "upper_mark_eV": -2.3}, "P 3p": {"electrons_per_atom": 1.0, "centre_eV": -4.89, "lower_mark_eV": -6.6, "upper_mark_eV": -2.6}, "O 2p": {"electrons_per_atom": 5.1, "centre_eV": -2.67, "lower_mark_eV": -6.3, "upper_mark_eV": -0.5}, "F 2p": {"electrons_per_atom": 5.7, "centre_eV": -3.75, "lower_mark_eV": -5.9, "upper_mark_eV": -2.1}}, "shares_within_0.3_eV_of_the_valence_band_top_percent": {"O 2p": 89, "Fe 3d": 6, "F 2p": 2, "Sr 4d": 1, "the rest": 2}, "shares_within_0.3_eV_of_the_conduction_band_bottom_percent": {"Fe 3d": 91, "O 2p": 5, "F 2p": 3, "the rest": 1}, "shares_of_the_highest_filled_state_percent": {"O 2p": 85, "Fe 3d": 9, "F 2p": 3, "the rest": 2}, "shares_of_the_lowest_empty_state_percent": {"Fe 3d": 94, "O 2p": 3, "F 2p": 2, "the rest": 1}}, "ground_state": {"method": "r²SCAN+U", "program": "our DFT code", "energy_above_hull_meV_per_atom": 0, "magnetic_order": "antiferromagnetic"}, "run_times": {"this_property": ["Our DFT code, r²SCAN+U single point with density of states, 2 runs (72 atoms, 36 k-points, 240-point k-mesh for the density of states, spin-polarised): 8.6 to 12 min each on 16 vCPUs (AMD EPYC).", "Of these, the runs added for the analysis of the shells (methods run: r²SCAN+U) used 2.3 vCPU-hours.", "Of these, the runs added for the analysis of the band edges (methods run: r²SCAN+U) used 3.3 vCPU-hours.", "A calculation may also rest on runs that weren't added for it."]}}